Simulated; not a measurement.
{"formula": "Ti2Ni2Sn", "space_group": "Cmmm", "property": "orbital make-up of the electronic states", "method": {"name": "r²SCAN, with Löwdin's projections of the states", "program": "our DFT code", "known_error": "In our tests on 61 crystals, our DFT code and VASP agreed within 0.05 eV on a centre and 1 point on a share nine times in ten, but another choice of orbitals often changes a share by 10 to 60% of itself, and typically moves a centre by 0.1 eV, or by 0.3 for an early metal's d and 0.7 for a metal's p."}, "notes": ["Our DFT code projects the states on free atoms' orbitals, made orthogonal by Löwdin's method, and our own script averages over energy, so counts and shares are approximate.", "A shell's centre is the mean energy of the middle 80% of its filled states, over all its element's atoms, and its marks are the means around their 10% and 90% points. Its count includes its share of the bonds, so a formally empty shell has one too.", "Energies are from the Fermi level, and states are counted down to −12 eV, or −17 for Ti 3d, Sn 5s and Sn 5p. A shell may have gaps between its marks, so its centre is a mean and needn't be a level. Weight in a distant band can pull a mark far out, and the centre too.", "Densities of states are of both spins, and are converged to about 5%, except beside narrow peaks and in dips. Those at the Fermi level are averaged over about 0.1 eV, so beside a steep edge they take in its tail.", "The rest of the states lies in shells that aren't named, such as most elements' outer s, or in no orbital, as between the atoms. Most metals' empty p shells aren't projected on, so their neighbours' counts and shares take in part of that weight.", "These states are calculated without spin–orbit coupling, which would split Sn 5p."], "values": {"filled_shells": {"Ti 3d": {"electrons_per_atom": 2.9, "centre_eV": -2.1, "lower_mark_eV": -4.4, "upper_mark_eV": -0.3}, "Ni 3d": {"electrons_per_atom": 8.8, "centre_eV": -2.55, "lower_mark_eV": -3.8, "upper_mark_eV": -1.2}, "Sn 5s": {"electrons_per_atom": 1.4, "centre_eV": -8.06, "lower_mark_eV": -10.1, "upper_mark_eV": -3.4}, "Sn 5p": {"electrons_per_atom": 3.1, "centre_eV": -3.41, "lower_mark_eV": -6.7, "upper_mark_eV": -0.9}}, "states_at_the_fermi_level_per_eV_per_atom": 0.55, "mean_states_per_eV_per_atom_in_ranges_from_the_fermi_level": {"−1.5 to 0 eV": 0.85, "−0.3 to 0 eV": 0.64, "0 to 0.3 eV": 0.61, "0 to 1.5 eV": 1.04}, "shares_at_the_fermi_level_percent": {"Ti 3d": 58, "Ni 3d": 22, "Sn 5p": 8, "Sn 5s": 1, "the rest": 11}, "states_at_the_fermi_level_per_eV_per_atom_of_its_element": {"Ti 3d": 0.8, "Ni 3d": 0.31, "Sn 5s": 0.029, "Sn 5p": 0.21}}, "structure": {"cell": {"a": 3.883, "b": 12.842, "c": 3.073}, "sites": [["Ti", "4i", 0, 0.1448, 0], ["Ni", "4j", 0, 0.3037, 0.5], ["Sn", "2c", 0.5, 0, 0.5]], "relaxed_in": "r²SCAN", "starting_structure": "a calculated one from the Alexandria database"}, "ground_state": {"method": "r²SCAN", "program": "our DFT code", "energy_above_hull_meV_per_atom": 102, "magnetic_order": "none"}, "notes_on_the_results": {"notes": ["Within 1.5 eV of the Fermi level the density of states, per eV and atom and averaged over about 0.1 eV, is highest (1.71) at the upper end of that range. Within 1.5 eV of the Fermi level it is lowest (0.55) at the Fermi level.", "The remaining notes are on the crystal's structure and ground state.", "Another structure of this formula, one built by analogy in space group P4_2/mnm, lies 89 meV per atom below the crystal."]}, "run_times": {"this_property": ["Our DFT code, r²SCAN single point with density of states (5 atoms, 1,200 k-points, 6,804-point k-mesh for the density of states): 28 s on 16 vCPUs (Intel Xeon)."]}}